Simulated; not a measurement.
{"formula": "Ti2Pt2InSb", "space_group": "I-42d", "property": "band gap", "method": {"name": "HSE06, without phonons or spin–orbit coupling, but for the values that name the coupling", "program": "dft", "known_error": "In our tests on nine compounds of Pd, Pt or Ir without moments, none an oxide, fluoride or chloride, HSE06 missed the measured gap by 0.3 eV on average, either way."}, "notes": ["The change that spin–orbit coupling makes to the gap is from HSE06 made self-consistent with it."], "values": {"band_gap_eV": 1.28, "gap_type": "direct", "valence_top_at": "Γ", "conduction_bottom_at": "Γ", "least_direct_gap_eV": 1.28, "band_gap_with_spin_orbit_eV": 1.23, "least_direct_gap_with_spin_orbit_eV": 1.23}, "structure": {"cell": {"a": 6.185, "c": 12.414}, "sites": [["Ti", "8c", 0, 0, 0.245], ["Pt", "8d", 0.2559, 0.25, 0.125], ["In", "4a", 0, 0, 0], ["Sb", "4b", 0, 0, 0.5]], "relaxed_in": "r²SCAN", "starting_structure": "a calculated one from the Open Quantum Materials Database"}, "ground_state": {"method": "r²SCAN", "program": "dft", "energy_above_hull_meV_per_atom": 0, "band_gap_eV": 0.92, "band_gap_with_spin_orbit_eV": 0.82, "magnetic_order": "none"}, "run_times": {"this_property": ["HSE06 single point with band energies (12 atoms, 75 k-points, bands at 5 k-points): 61 s on 16 vCPUs (AMD EPYC).", "HSE06 single point (12 atoms, 16 k-points): 11 s on 16 vCPUs (AMD EPYC).", "HSE06+SOC single point (12 atoms, 16 k-points): 99 s on 16 vCPUs (AMD EPYC).", "Together these used 46 vCPU-minutes."]}}